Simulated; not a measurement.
{"formula": "BaFe2S3", "space_group": "Pm", "property": "infrared spectrum", "method": {"name": "r²SCAN, from the harmonic vibrations at Γ and the Born charges, with those charges from Berry phases, and with the electronic permittivity in PBEsol+U (U = 3.5 eV on Fe)", "program": "dft", "known_error": "In our tests of r²SCAN on 200 measured infrared and Raman lines of 41 crystals, half of the frequencies were within 1.6% and nine in ten within 7%, soft ones worst, but no intensity was compared with a measurement; none of those tests was on a magnet."}, "notes": ["By symmetry, the optical modes are 20A′ + 13A″, seen in both Raman and infrared spectra.", "The lines are at their harmonic, transverse frequencies. Stability away from Γ wasn't calculated. Intensities are areas, averaged over directions and for a mole of the formula as it's written. A relative one has the largest as 100. Brackets give the direction of the field that is absorbed. Only the main shares of the kinetic energy are given. A line with no motion named may still stretch bonds.", "The remaining notes are on the crystal's structure and ground state.", "The crystal's structure is within 0.1 Å of space group Amm2.", "r²SCAN can choose the wrong magnetic order, or give one to a crystal that really has none."], "caution": "Some of these results are doubtful; see the notes after them.", "values": {"infrared_active_lines": 33, "strongest_line_cm-1": 251, "its_intensity_km_per_mol": 323, "total_intensity_km_per_mol": 1328, "highest_polar_longitudinal_frequency_cm-1": 399, "lines": [{"frequency_cm-1": 36, "symmetry": "A′ (⊥ b)", "relative_intensity": 0, "raman_active": true, "kinetic_energy": "S 64%, Fe 25%"}, {"frequency_cm-1": 59, "symmetry": "A′ (⊥ b)", "relative_intensity": 0, "raman_active": true, "kinetic_energy": "Ba 98%"}, {"frequency_cm-1": 63, "symmetry": "A″ (∥ b)", "relative_intensity": 0, "raman_active": true, "kinetic_energy": "Ba 98%"}, {"frequency_cm-1": 67, "symmetry": "A′ (⊥ b)", "relative_intensity": 0, "raman_active": true, "kinetic_energy": "Ba 87%"}, {"frequency_cm-1": 71, "symmetry": "A′ (⊥ b)", "relative_intensity": 39, "raman_active": true, "kinetic_energy": "Ba 60%, S 23%, Fe 17%"}, {"frequency_cm-1": 76, "symmetry": "A′ (⊥ b)", "relative_intensity": 34, "raman_active": true, "kinetic_energy": "Ba 59%, Fe 23%, S 18%"}, {"frequency_cm-1": 79, "symmetry": "A″ (∥ b)", "relative_intensity": 24, "raman_active": true, "kinetic_energy": "Ba 60%, Fe 27%"}, {"frequency_cm-1": 101, "symmetry": "A″ (∥ b)", "relative_intensity": 0, "raman_active": true, "kinetic_energy": "Fe 63%, S 37%"}, {"frequency_cm-1": 123, "symmetry": "A′ (⊥ b)", "relative_intensity": 2, "raman_active": true, "kinetic_energy": "S 87%"}, {"frequency_cm-1": 128, "symmetry": "A″ (∥ b)", "relative_intensity": 5, "raman_active": true, "kinetic_energy": "Fe 65%, S 33%"}, {"frequency_cm-1": 134, "symmetry": "A″ (∥ b)", "relative_intensity": 0, "raman_active": true, "kinetic_energy": "Fe 74%, S 26%"}, {"frequency_cm-1": 134, "symmetry": "A′ (⊥ b)", "relative_intensity": 6, "raman_active": true, "kinetic_energy": "S 87%"}, {"frequency_cm-1": 136, "symmetry": "A′ (⊥ b)", "relative_intensity": 2, "raman_active": true, "kinetic_energy": "S 65%, Fe 33%"}, {"frequency_cm-1": 150, "symmetry": "A′ (⊥ b)", "relative_intensity": 0, "raman_active": true, "kinetic_energy": "S 89%"}, {"frequency_cm-1": 154, "symmetry": "A″ (∥ b)", "relative_intensity": 2, "raman_active": true, "kinetic_energy": "Fe 58%, S 42%"}, {"frequency_cm-1": 163, "symmetry": "A′ (⊥ b)", "relative_intensity": 0, "raman_active": true, "kinetic_energy": "Fe 51%, S 48%"}, {"frequency_cm-1": 193, "symmetry": "A″ (∥ b)", "relative_intensity": 0, "raman_active": true, "kinetic_energy": "Fe 96%"}, {"frequency_cm-1": 204, "symmetry": "A′ (⊥ b)", "relative_intensity": 0, "raman_active": true, "kinetic_energy": "S 54%, Fe 46%"}, {"frequency_cm-1": 223, "symmetry": "A′ (⊥ b)", "relative_intensity": 0, "raman_active": true, "kinetic_energy": "Fe 59%, S 41%"}, {"frequency_cm-1": 251, "symmetry": "A″ (∥ b)", "relative_intensity": 100, "raman_active": true, "kinetic_energy": "S 72%, Fe 28%", "motion": "stretches Fe–S"}, {"frequency_cm-1": 269, "symmetry": "A″ (∥ b)", "relative_intensity": 0, "raman_active": true, "kinetic_energy": "S 79%, Fe 21%", "motion": "stretches Fe–S"}, {"frequency_cm-1": 270, "symmetry": "A″ (∥ b)", "relative_intensity": 12, "raman_active": true, "kinetic_energy": "S 78%, Fe 22%", "motion": "stretches Fe–S"}, {"frequency_cm-1": 275, "symmetry": "A′ (⊥ b)", "relative_intensity": 2, "raman_active": true, "kinetic_energy": "S 76%, Fe 24%", "motion": "stretches Fe–S"}, {"frequency_cm-1": 289, "symmetry": "A″ (∥ b)", "relative_intensity": 8, "raman_active": true, "kinetic_energy": "S 56%, Fe 44%", "motion": "stretches Fe–S"}, {"frequency_cm-1": 289, "symmetry": "A″ (∥ b)", "relative_intensity": 18, "raman_active": true, "kinetic_energy": "S 58%, Fe 42%", "motion": "stretches Fe–S"}, {"frequency_cm-1": 313, "symmetry": "A′ (⊥ b)", "relative_intensity": 3, "raman_active": true, "kinetic_energy": "S 88%", "motion": "stretches Fe–S"}, {"frequency_cm-1": 315, "symmetry": "A′ (⊥ b)", "relative_intensity": 33, "raman_active": true, "kinetic_energy": "S 70%, Fe 30%", "motion": "stretches Fe–S"}, {"frequency_cm-1": 325, "symmetry": "A″ (∥ b)", "relative_intensity": 3, "raman_active": true, "kinetic_energy": "S 73%, Fe 27%", "motion": "stretches Fe–S"}, {"frequency_cm-1": 330, "symmetry": "A′ (⊥ b)", "relative_intensity": 47, "raman_active": true, "kinetic_energy": "S 69%, Fe 31%", "motion": "stretches Fe–S"}, {"frequency_cm-1": 350, "symmetry": "A′ (⊥ b)", "relative_intensity": 31, "raman_active": true, "kinetic_energy": "S 67%, Fe 33%", "motion": "stretches Fe–S"}, {"frequency_cm-1": 363, "symmetry": "A′ (⊥ b)", "relative_intensity": 6, "raman_active": true, "kinetic_energy": "S 62%, Fe 38%", "motion": "stretches Fe–S"}, {"frequency_cm-1": 384, "symmetry": "A′ (⊥ b)", "relative_intensity": 6, "raman_active": true, "kinetic_energy": "S 60%, Fe 40%", "motion": "stretches Fe–S"}, {"frequency_cm-1": 391, "symmetry": "A′ (⊥ b)", "relative_intensity": 24, "raman_active": true, "kinetic_energy": "S 64%, Fe 36%", "motion": "stretches Fe–S"}]}, "structure": {"cell": {"a": 7.314, "b": 5.238, "c": 7.32, "beta": 106}, "sites": [["Ba", "1a", 0, 0, 0], ["Ba", "1b", 0.3894, 0.5, 0.6129], ["Fe", "2c", 0.5454, 0.2394, 0.1621], ["Fe", "2c", 0.8427, 0.2397, 0.4551], ["S", "1a", 0.105, 0, 0.4717], ["S", "1a", 0.5231, 0, 0.8986], ["S", "1a", 0.5645, 0, 0.4422], ["S", "1b", 0.2905, 0.5, 0.1378], ["S", "1b", 0.8065, 0.5, 0.1934], ["S", "1b", 0.871, 0.5, 0.711]], "relaxed_in": "r²SCAN", "starting_structure": "a measured one from the Crystallography Open Database"}, "ground_state": {"method": "r²SCAN", "program": "dft", "energy_above_hull_meV_per_atom": 0, "magnetic_order": "antiferromagnetic"}, "notes_on_the_results": {"notes": ["HSE06 gave no electronic permittivity. The electrons, or their response, did not reach self-consistency. So PBEsol stood in for HSE06, with a U of 3.5 eV on Fe. In our tests PBEsol+U's value was 8 to 34% above HSE06's in seven magnets, and 81% in one with a narrow gap, so it doesn't compare well with another crystal's in HSE06.", "The Born charges, as means over directions and each element's atoms, are 3.18 for Ba, 0.95 for Fe and −1.69 for S.", "The remaining notes are on the crystal's structure and ground state.", "The crystal's relaxation began in space group Cmcm with 12 atoms in the primitive cell, and didn't keep that symmetry.", "Without a U, the gap in r²SCAN of a compound with moments on an open d shell can be several times too narrow."]}, "run_times": {"this_property": ["r²SCAN finite-difference Γ-point phonons with their ground state (24 atoms, 45 k-points, spin-polarised): 66 min on 16 vCPUs (AMD EPYC).", "r²SCAN single point with Berry-phase polarisation, 45 runs (24 atoms, 80 k-points, spin-polarised): 2.8 to 7.0 min each on 16 vCPUs, summing to 3.5 h.", "HSE06 single point (24 atoms, 18 k-points, spin-polarised): 2.4 min on 16 vCPUs (AMD EPYC).", "HSE06 DFPT permittivity and Born charges with their ground state, stopped by an error, 2 runs (24 atoms, 18 k-points, spin-polarised): 66 to 75 min each on 32 vCPUs (AMD EPYC).", "PBEsol+U single point (24 atoms, 24 k-points, spin-polarised): 46 s on 4 vCPUs (AMD EPYC).", "PBEsol+U single point (24 atoms, 75 k-points, spin-polarised): 22 s on 16 vCPUs (AMD EPYC).", "PBEsol+U single point with band energies, 2 runs (24 atoms, 75 k-points, spin-polarised): 50 s (bands at 43 k-points) and 69 s (bands at 69 k-points) on 16 vCPUs (AMD EPYC).", "PBEsol+U DFPT permittivity and Born charges with their ground state (24 atoms, 45 k-points, 96-point k-mesh for the field's response in a reduced basis, spin-polarised): 12 min on 16 vCPUs (AMD EPYC).", "Together these used 154 vCPU-hours."]}}